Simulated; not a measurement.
{"formula": "Pa6NpN12", "space_group": "R-3", "property": "effective masses", "method": {"name": "r²SCAN without spin–orbit coupling or phonons, as the bare bands' conductivity masses, averaged over each edge's carriers at 300 K", "program": "The DFT code and BoltzTraP2 26.3.1"}, "notes": ["A carrier's mass is the harmonic mean over directions.", "The distance to the next band is the least at one k-point, among the states within 0.1 eV of the edge.", "The moments are held in their order, which a real crystal may have lost at 300 K. Another order, even of nearly the same energy, can halve or double a heavy mass.", "Values are capped at 50 mₑ. A heavier mass is only rough, and the interpolation's noise can make it far too light.", "In reality an actinide's 5f bands are much changed by spin–orbit coupling and by correlation, which are left out, so the figures for any edge that is made of them are only a rough guide.", "The remaining notes are on the crystal's structure and ground state.", "Few compounds of Pa have been made, so a missing competing phase is likelier than usual.", "A partly filled 5f shell has several states in r²SCAN, and a calculation can end in one that is up to 0.1 eV per atom above the lowest, with another gap and another ranking of the magnetic orders.", "The ground state's moments on neptunium are the spins alone, without the orbital moments that spin–orbit coupling brings. The real moments on neptunium, and their order, may be quite different, or they may vanish.", "r²SCAN puts the filled 5f levels of neptunium too high and the empty ones too low, so the real gap may be much wider than r²SCAN's.", "With spin–orbit coupling a gap in r²SCAN is usually too narrow, so it needn't be nearer the real one than the gap without.", "r²SCAN can choose the wrong magnetic order, or give one to a crystal that really has none."], "caution": "Some of these results are doubtful; see the notes after them.", "structure": {"cell": {"a": 10.048, "c": 9.432}, "sites": [["Pa", "18f", 0.0477, 0.2558, 0.6558], ["Np", "3a", 0, 0, 0], ["N", "18f", 0.0329, 0.2252, 0.4005], ["N", "18f", 0.0401, 0.2075, 0.895]], "relaxed_in": "r²SCAN", "starting_structure": "a calculated one from the Alexandria database"}, "values": {"electron_mass_mₑ": 37, "electron_masses_by_direction_mₑ": {"in the ab plane": 36, "along c": 38}, "electron_density_of_states_mass_mₑ": 20, "effective_density_of_conduction_states_at_300_K_per_cm3": 2.3e+21, "distance_to_the_next_conduction_band_of_its_spin_eV": 0.0, "hole_mass_mₑ": "over 50", "hole_masses_by_direction_mₑ": {"in the ab plane": "over 50", "along c": "over 50"}, "hole_density_of_states_mass_mₑ": 25, "effective_density_of_valence_states_at_300_K_per_cm3": 3.1e+21, "distance_to_the_next_valence_band_of_its_spin_eV": 0.32}, "ground_state": {"method": "r²SCAN", "program": "dft", "energy_above_hull_meV_per_atom": 0, "magnetic_order": "antiferromagnetic"}, "notes_on_the_results": {"notes": ["Holes: 1100 mₑ in the ab plane and 1000 along c, with a harmonic mean of 1100. Their density-of-states mass, with all bands and valleys, is 24.7 mₑ. At the edge's own wavevector, the next band of its spin lies 0.42 eV lower. Among the states within 0.1 eV of the edge, that vertical distance falls to about 0.32 eV.", "HSE06 puts a band edge in another valley, so the masses may differ from these.", "The magnetic cell is twice as large as the crystal's primitive cell. That folds the bands, so the next band can be the same one, brought from another wavevector.", "The remaining notes are on the crystal's structure and ground state.", "The ground state's band edges weren't searched for again with spin–orbit coupling, so its gap with that may be too wide."], "on_the_method": {"known_error": "We have no test on magnets or on bands as narrow as its electrons' and holes', whose masses depend strongly on the functional, and whose real carriers often hop as small polarons."}}, "run_times": {"this_property": ["r²SCAN single point with band energies, 7 runs (38 atoms, 80 k-points, spin-polarised): from 1.8 min (bands at 3 k-points) to 8.2 min (bands at 160 k-points) on 16 vCPUs, summing to 32 min.", "BoltzTraP2, band interpolation and Boltzmann transport (38 atoms, 38 bands, 93 irreducible k-points): 8 s on 4 vCPUs (AMD EPYC).", "Together these used 8.4 vCPU-hours."]}}